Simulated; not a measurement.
{"step": "Si2Cl6* → SiCl2SiCl3* + Cl*", "covered_by": "F*, 15 in the cell, or 12.1 a nm²", "face": "tetragonal MoSi₂(112)", "about": "Part of a network of reactions for the thermal atomic layer deposition of MoSi2 on itself. The slab was cut from the crystal at rev-vdW-DF2's lattice (a = 3.215, c = 7.867 Å), and is 8.3 Å thick, with its lowest 57% of atoms held and Si outermost. In rev-vdW-DF2 it had the lowest surface energy of 19 endings of 9 low-index faces that aren't polar, each in its smallest cell, at chemical potentials midway between those of the film's equilibria with its two neighbouring solids. In rev-vdW-DF2's tests of this slab with Cl, CO and an adatom, a finer k-mesh than the energies' moved an energy of adsorption by up to 0.02 eV (1.8%), a wider cell (where the site was the same) by 0.03 eV (2.3%), and more held layers by 0.09 eV (7.4%), where the percentages are of those energies' mean size. Its outer atoms shift off their symmetric places, in patterns that lie within 0.02 eV a cell of one another. The film is taken to be this form of the crystal, though it may grow in another, or be amorphous.", "method": "Plane-wave PAW DFT in our DFT code. rev-vdW-DF2 made the structures and vibrations, from starts that learned potentials proposed, and r²SCAN+rVV10, optB88-vdW and RPBE are single points on those structures. optB88-vdW is close kin to rev-vdW-DF2, so their agreement shows little. RPBE has no dispersion, so it binds large fragments too weakly, to the slab and to each other. A star marks what is adsorbed. Energies are electronic, with no zero-point energy unless they say so. PET-MAD ran with D3 dispersion. The slab is Mo24Si60, with its lowest 48 atoms held, in a cell of 1.24 nm² by 27.5 Å, with a dipole correction. Its k-mesh is 2×2 shifted for structures and 3×3 for energies, which are extrapolated from a Gaussian smearing of 0.2 eV. Each energy had a search for lower electronic states. rev-vdW-DF2's also tested for a magnet, and the other methods have spin only where it found one. In a bond or a structure the slab's atoms are marked (s) and the layer's (l), and z is from the slab's highest atom under the layer alone. Atoms count as bonded within 1.22 times the sum of their covalent radii plus 0.1 Å, and hollows of different stacking aren't told apart. Wavenumbers are with the slab held still, so by the reduced mass the stretch of a bond to one of its atoms is too low, by up to about half where that atom is much the lighter. The layer is held still too, so the stretch of a heavy atom's bond to one of its light atoms can be several times too low. The layer's copies are spectators, and whatever the equation names is added to them. Every structure has that same count, which stay whole on the slab but are arranged anew, and its energy is taken against the layer alone, as its own search arranged it, which needn't be the lowest way. What is added can squeeze the spectators into the rest of a small cell, which can cost more than on a wide face at this coverage. Only a metal atom that is added, bare or in a complex, may bond to spectators, and not if one of its ligands is their like. Any other bond to one counts as another species, and so as another step. Whether such a layer would form, or last at a process's temperature, isn't tested here. Each reactant and product is at its lowest found, in a cell of its own with the whole layer. But Si2Cl6* was sought by landing the free molecule, so a lower form may lie behind a barrier. A path may pass through such a form, and the values still count from the given one.", "the_layer_alone_in_rev-vdW-DF2": {"copies_by_their_bonds": {"F to 1 Si": 11, "F to 1 Mo and 1 Si": 4}, "it_rebuilds_the_face": "It moves atoms of the slab by up to about 1.6 Å."}, "search": "The learned potential PET-MAD began 36 scans and 80 guesses with the bonds half made, tried tops in 112 further arrangements of the spectators, and refined the lowest. DFT tried 1 of its lowest paths, and a lower one may exist. Moves between sites, of the spectators too, are taken to be faster than the step.", "known_errors": ["Against 15 barriers of small molecules on Ru, Rh, Ir and NiAl, derived from measurements (three are those of functionals that match molecular beams, one of them RPBE), the mean absolute error was 0.41 eV (46% of the mean size) in rev-vdW-DF2, 0.50 (55%) in r²SCAN+rVV10, 0.35 (39%) in optB88-vdW and 0.16 (18%) in RPBE. On average rev-vdW-DF2 put the 7 from the gas 0.56 eV (77%) too low, the 5 splittings on the surface 0.29 eV (31%) too low and the 3 recombinations 0.28 eV (22%) too high. In rev-vdW-DF2, 29 differences between them of over 0.2 eV (0.87 on average) were 58% off, and 86% had the right sign. So rev-vdW-DF2 missed our pass mark (0.2 eV and 25%, with differences under 50% off and 85% right in sign). RPBE met it. Trends between faces are barely tested. No measured case had a halogen, a precursor or a large ligand, or was on Mo or a silicide.", "That check is of clean faces. Among spectators only two values were checked, water's binding among O on Ru and CO's barrier to burning among O on Rh (with 0.44 of a layer, against the measured 0.5), and the mean absolute error was 0.18 eV (20% of the mean size) in rev-vdW-DF2, 0.33 (37%) in r²SCAN+rVV10, 0.18 (21%) in optB88-vdW and 0.27 (30%) in RPBE. These are too few for a pass.", "A lower arrangement may exist. A fragment that is no step's reactant has seldom had such a start.", "Of 161 random states and tops on covered faces, a search twice as long from another seed found one lower by over 0.1 eV for 29 (18%), by 1.12 eV at most, and only a higher one for 25. It found one for 1 of the 2 that had none.", "In 14 random cases with no spin in the narrower cells, VASP's r²SCAN+rVV10 gave the saddles' heights over their two ends within 0.008 eV of this program's on average (1.0% of their mean size), and 0.04 eV at worst."], "outcome": "The top is a saddle that was converged on DFT's forces, with a negative curvature along its mode. DFT relaxations from its two sides gave the structures before and after it. Those could stop at 0.05 eV/Å, so either may be a shelf and no true minimum.", "top_above_the_reactants_eV": {"covered": {"rev-vdW-DF2": 4.66, "r²SCAN+rVV10": 4.92, "optB88-vdW": 4.57, "RPBE": 5.86, "range": "1.29 eV, 26% of their mean size (0.35 eV without RPBE)"}, "clean": {"rev-vdW-DF2": 0.31, "r²SCAN+rVV10": 0.45, "optB88-vdW": 0.3, "RPBE": 0.79}}, "top_above_the_free_molecule_eV": {"covered": {"rev-vdW-DF2": 4.09, "r²SCAN+rVV10": 4.21, "optB88-vdW": 3.75, "RPBE": 6.38, "range": "2.63 eV, 57% of their mean size (0.46 eV without RPBE)", "signs": "agree"}, "clean": {"rev-vdW-DF2": -0.27, "r²SCAN+rVV10": -0.15, "optB88-vdW": -0.43, "RPBE": 1.16}}, "rise_of_the_top_from_the_clean_face_eV": {"rev-vdW-DF2": 4.36, "r²SCAN+rVV10": 4.36, "optB88-vdW": 4.18, "RPBE": 5.21, "range": "1.03 eV, 23% of their mean size (0.18 eV without RPBE)", "signs": "agree"}, "rates": {"about": "By transition-state theory, at kT/h over the highest in free energy of the top and the two sides, with no tunnelling, diffusion or count of equivalent paths. Where two fragments meet, a constant is per site, and is to be multiplied by both coverages. The adsorbate's atoms vibrate harmonically on a rigid slab, with imaginary modes and those under 50 cm⁻¹ raised to that, which understates the entropy of what is loosely bound. They leave out the layer's own vibrations and the entropy of its arrangements. The products apart have no energy here, so no rise to them is counted.", "°C": [200, 300, 400], "forward": {"rev-vdW-DF2_zero_point_change_to_the_top_eV": -0.01, "rev-vdW-DF2_prefactor_over_the_top_at_300_°C_per_s": "2.7e+11", "log10_rate_constant_per_s": {"rev-vdW-DF2": [-38.1, -29.4, -23.4], "r²SCAN+rVV10": [-40.9, -31.8, -25.3], "optB88-vdW": [-37.1, -28.7, -22.7], "RPBE": [-50.8, -39.9, -32.3], "range": [13.7, 11.2, 9.6], "range_without_RPBE": [3.8, 3.1, 2.6]}}, "from_the_gas": {"about": "Of an ideal gas that is trapped at every collision, and then either leaves or takes this step, on 15 sites a nm². It assumes a free way to where the path begins, which may be a ready hole in the layer, so the real chance may be orders of magnitude lower.", "collisions_per_site_and_s_at_10_Pa": [4900.0, 4500.0, 4100.0], "log10_chance_per_collision_if_the_way_in_is_free": {"rev-vdW-DF2": [-49.8, -42.0, -36.5], "r²SCAN+rVV10": [-51.1, -43.1, -37.4], "optB88-vdW": [-46.2, -39.0, -34.0], "RPBE": [-74.2, -62.1, -53.6], "range": [28.0, 23.1, 19.6], "range_without_RPBE": [4.9, 4.1, 3.4]}}}, "in_rev-vdW-DF2": {"apart": {"Si2Cl6*": "it lies clear of the slab"}, "along_the_path": {"before": {"eV_against_the_top_on_the_structures_mesh": -3.87, "parting_Cl1–Si2_Å": 2.11, "bonded": "Cl to 1 Si"}, "top": {"eV_against_the_top_on_the_structures_mesh": 0.0, "parting_Cl1–Si2_Å": 2.44, "bonded": "Cl to 1 Si; Si to 1 Si"}, "after": {"eV_against_the_top_on_the_structures_mesh": -0.65, "parting_Cl1–Si2_Å": 3.61, "bonded": "Cl to 2 Si; Si to 1 Si"}}, "at_the_top": {"bonds_to_the_slab_Å": {"Cl1–Si(s)": [2.25], "Si2–Si(s)": [2.73]}, "own_bonds_Å": {"Cl1–Si2": 2.44, "Si2–Cl3": 2.12, "Si2–Cl4": 2.06, "Si2–Si5": 2.4, "Si5–Cl6": 2.05, "Si5–Cl7": 2.04, "Si5–Cl8": 2.05}, "bader_charge_e": -0.27, "bader_charges_e": {"Cl1": -0.63, "Si2": 1.66, "Cl3": -0.67, "Cl4": -0.68, "Si5": 2.15, "Cl6": -0.7, "Cl7": -0.69, "Cl8": -0.7}, "work_function_eV": {"the_layer_alone": 6.56, "with_it": 6.45}, "wavenumbers_cm-1": "53i 32 41 49 66 71 80 101 108 136 141 176 185 188 192 214 222 275 345 426 486 552 561 574", "to_the_nearest_spectators_Å": ["Cl1–F(l) 2.67", "Cl1–F(l) 2.77", "Cl1–F(l) 2.77"], "structure_Å": "Cl1 0.00 0.00 1.13; Si2 -1.41 1.78 2.01; Cl3 -0.67 0.99 3.84; Cl4 -3.28 0.94 1.92; Si5 -1.33 3.95 3.04; Cl6 -2.94 4.00 4.31; Cl7 0.40 4.25 4.08; Cl8 -1.50 5.52 1.73; Si(s) -0.93 -0.96 -0.68; Si(s) -1.52 2.31 -0.67; F(l) -1.65 -1.96 0.40; F(l) 1.00 1.89 -0.64; F(l) 2.38 -1.38 0.77"}}, "notes": ["On the clean face, the saddle's mode hardly changes the reacting Cl–Si distance, so it's mainly another motion, such as a turn, a slide or an approach to the slab.", "The two faces' tops are bound in unlike ways, so their difference includes a change of path.", "In RPBE the reactant lies above the free molecule at this structure, so barriers and rates from that state mean little there."], "notes_on_the_results": {"doubts": ["Si2Cl6*, with the layer, moves an atom of the slab by about 1.57 Å, so it doesn't simply lie on the face as that was cut.", "The top, with the layer, moves an atom of the slab by about 1.43 Å, so it doesn't simply lie on the face as that was cut."]}, "run_times": ["a search for a fragment's layers with the learned potential PET-MAD (113 atoms): 2,383 s on 16 vCPUs (AMD EPYC).", "anneals by molecular dynamics, and relaxations with a learned potential, and not DFT (99 atoms): 101 s on one shared H100.", "relaxations with a learned potential, and not DFT (99 atoms): 3 s on one shared H100.", "rev-vdW-DF2 relaxation of a slab in our DFT code, 5 runs (99 atoms): 66 to 406 s each on 16 vCPUs (AMD EPYC, Intel Xeon).", "rev-vdW-DF2 single point on a slab in our DFT code, with a search for lower electronic states, 4 runs (99 to 107 atoms): 25 to 400 s each on 16 vCPUs (AMD EPYC, Intel Xeon).", "a search for a fragment's poses with the learned potential PET-MAD (92 atoms): 610 s on 16 vCPUs (AMD EPYC).", "a search for a step's saddles with the learned potential PET-MAD, 2 runs (92 to 107 atoms): 1,423 to 5,234 s each on 16 vCPUs (AMD EPYC).", "a search for a fragment's poses among spectators with the learned potential PET-MAD (107 atoms): 945 s on 16 vCPUs (Intel Xeon).", "rev-vdW-DF2 search for a saddle and its ends in our DFT code, with the learned potential PET-MAD choosing the steps (107 atoms): 632 s on 16 vCPUs (AMD EPYC).", "r²SCAN+rVV10 single point on a slab in our DFT code, with a search for lower electronic states, 2 runs (99 to 107 atoms): 166 to 185 s each on 16 vCPUs (AMD EPYC, Intel Xeon).", "optB88-vdW single point on a slab in our DFT code, with a search for lower electronic states, 2 runs (99 to 107 atoms): 44 to 78 s each on 16 vCPUs (AMD EPYC, Intel Xeon).", "RPBE single point on a slab in our DFT code, with a search for lower electronic states, 2 runs (99 to 107 atoms): 30 to 99 s each on 16 vCPUs (AMD EPYC, Intel Xeon).", "rev-vdW-DF2 force constants of an adsorbate by finite differences in our DFT code, 2 runs (107 atoms): 764 to 1,219 s each on 16 vCPUs (Intel Xeon)."]}